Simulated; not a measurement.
{"formula": "Na4Pt3TiO8", "space_group": "C2/m", "property": "point defect", "of": {"defect": "Cl on O's site", "site": ["O", "8j", 0.0395, 0.2603, 0.3245]}, "method": {"name": "HSE06 supercell at one k-point, with the atoms held where r²SCAN left them after a search in PBEsol, and corrected for its size", "program": "VASP 6.6.1, with our DFT code for the band gap and the permittivities, and pydefect 0.10.1 for the correction"}, "notes": ["Only the nearest neighbours are listed, so longer bonds may be left out."], "caution": "Some of these results are doubtful; see the notes after them.", "structure": {"cell": {"a": 11.899, "b": 5.984, "c": 6.011, "beta": 114.91}, "sites": [["Na", "2a", 0, 0, 0], ["Na", "2b", 0, 0.5, 0], ["Na", "4f", 0.25, 0.25, 0.5], ["Pt", "2c", 0, 0, 0.5], ["Pt", "4e", 0.25, 0.25, 0], ["Ti", "2d", 0, 0.5, 0.5], ["O", "4i", 0.1839, 0, 0.7488], ["O", "4i", 0.3163, 0, 0.2503], ["O", "8j", 0.0395, 0.2603, 0.3245]], "relaxed_in": "r²SCAN", "starting_structure": "a calculated one from the Alexandria database"}, "values": {"host_band_gap_eV": 2.17, "stable_charges": null, "transition_levels": [{"charges": "+1/-1", "above_valence_band_eV": null, "below_conduction_band_eV": null}]}, "ground_state": {"method": "r²SCAN", "program": "our DFT code", "energy_above_hull_meV_per_atom": 88, "magnetic_order": "none"}, "notes_on_the_results": {"notes": ["Charges from +1 to −1 were calculated, in a supercell of 80 atoms whose images lie 10.5 Å apart. There, at one mean-value k-point, away from Γ, VASP relaxed 14 defect structures with PBEsol, and then, with r²SCAN, the best at each charge that the defect held. A relaxation stops, often at its first step in the second functional, once it is predicted to gain under 4 meV more in the first or 8 meV in the second, and that gain is counted. One that runs out of steps may have up to 50 meV left. The size correction (after Kumagai and Oba) uses a static permittivity of 10 to 25 by axis. Of three sites it is on the one that is lowest at a charge of +1, by 0.10 and 0.45 eV in PBEsol. Its other charges were started only there, and on another site its levels may differ.", "VASP then ran HSE06 on two of the defect's structures and on the perfect cell, with the atoms held. Those are the states that were stable in r²SCAN or might become so, and the hybrid hasn't tested any other charge. The valence-band top is the perfect cell's highest level, moved by r²SCAN's step from its k-point to the true top, and the gap of 2.2 eV is HSE06's by our DFT code. These values leave out spin–orbit coupling, which narrows the ground state's gap by 0.02 eV.", "The study in r²SCAN has these doubts. At a charge of −1, but for the move of the conduction-band bottom to HSE06's, electrons are bound hardly more deeply than in the perfect crystal, if at all, and may lie on the host. So that charge isn't counted. Whether a charge more negative than 0 is stable isn't known, since that turns on an energy that this method can't give. The hybrid ran only on its structures, so a level beside a charge of −1 isn't settled here either.", "As the Fermi level rises through the gap, the defect's charge seems to go from +1 to −1. (+1/−1) isn't settled: at a charge of 0, not every starting structure settled in the search for a distortion that traps its electron. Whatever that state's energy, the charges +1 and −1 cross 1.44 eV above the valence-band top and 0.72 eV below the conduction-band bottom, so the donor level is at least that deep. The charge of −1 may not be stable at all, since the state at a charge of 0 may lie lower.", "Counting from the valence-band top, the study from r²SCAN's energies, in the same gap, has (+1/−1) unsettled at 1.47 eV. Not all of that study's levels are settled.", "At a charge of +1, it has 1 Pt at 2.34 Å, 3 Na at 2.42 to 2.48 Å and 1 Ti at 2.65 Å, where O had 1 Ti at 1.95 Å, 1 Pt at 2.04 Å and 3 Na at 2.27 to 2.38 Å, and lies 0.5 Å off the site. At a charge of −1, it has 3 Na at 2.37 to 2.59 Å, 1 Ti at 2.51 Å and 1 O at 2.72 Å, where O had 1 Ti at 1.95 Å, 1 Pt at 2.04 Å, 3 Na at 2.27 to 2.38 Å and 1 O at 2.87 Å (of which 1 Pt is now 3.01 Å away), and lies 1.1 Å off the site, and one Na atom has moved 0.9 Å off its site.", "Not every starting structure settled in the search for a distortion that traps an electron at a charge of +1, so a lower state at a charge of 0 may have been missed.", "The remaining notes are on the crystal's structure and ground state.", "In our tests on compounds of Rh, Ir, Pd, Pt or Au with oxygen or a halogen, so narrow a gap in r²SCAN was typically 45 to 65% narrower than HSE06's, which may itself be too wide."], "on_the_method": {"known_error": "Twenty donors' levels were 0.13 eV from measured ones on average, but the eight deeper than 0.1 eV were 0.3 off and the worst 1.2."}}, "run_times": {"this_property": ["Our DFT code, r²SCAN single point (16 atoms, 48 k-points): 20 s on 4 vCPUs (Intel Xeon).", "Our DFT code, HSE06 single point with band energies (16 atoms, 100 k-points, bands at 1 k-point): 60 s on 16 vCPUs (AMD EPYC).", "Our DFT code, r²SCAN single point with band energies (16 atoms, 5×5×5 k-mesh, bands at 4 k-points): 26 s on 4 vCPUs (Intel Xeon).", "Our DFT code, r²SCAN DFPT Γ-point phonons, permittivity and Born charges with their ground state (16 atoms, 120 k-points, further k-points of its own for the field's response): 77 s on 16 vCPUs (AMD EPYC).", "pydefect, finite-size charge corrections, 22 runs: 2 to 3 s each on 4 vCPUs, summing to 46 s.", "Its runs, timed or not, include those on the perfect crystal, and the semilocal search for the defect's structures."]}}